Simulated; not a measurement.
{"formula": "Mg4P6N12S", "space_group": "I-43m", "property": "point defect", "of": {"defect": "N vacancy"}, "method": {"name": "r²SCAN supercell at one k-point, searched from several starting structures in PBEsol, corrected for its size, and set against HSE06's band edges", "program": "VASP 6.6.1, with our DFT code for the band edges and the permittivity, and pydefect 0.10.1 for the correction", "known_error": "Seven anion vacancies' levels were 0.6 eV from measured ones on average; formation energies were 0.5 eV off for Schottky and Frenkel pairs, nearly all in halides, and a like calculation of neutral oxygen vacancies was 0.8 eV off."}, "notes": ["The remaining notes are on the crystal's structure and ground state.", "The gap in r²SCAN is typically 20 to 30% too narrow, by our tests."], "caution": "Some of these results are doubtful; see the notes after them.", "values": {"host_band_gap_eV": 6.35, "stable_charges": [3, 1, 0, -1, -2], "transition_levels": [{"charges": "+3/+1", "above_valence_band_eV": 0.57, "below_conduction_band_eV": 5.78}, {"charges": "+1/0", "above_valence_band_eV": 3.14, "below_conduction_band_eV": 3.21}, {"charges": "0/-1", "above_valence_band_eV": 3.35, "below_conduction_band_eV": 3.0}, {"charges": "-1/-2", "above_valence_band_eV": 6.24, "below_conduction_band_eV": 0.11}], "formation_energy_with_fermi_level_at_valence_band_top_eV": {"+3": -1.38, "+2": -0.63, "+1": -0.24, "0": 2.9, "-1": 6.25, "-2": 12.49, "-3": 19.3}, "formation_energy_with_fermi_level_in_mid_gap_eV": 2.9, "growth_for_these_energies": {"favours_the_defect": "most", "chemical_potentials_from_elements_at_0_K_eV": {"N": -1.25}, "in_equilibrium_with": ["solid MgS from the Materials Project", "solid MgP₄ from the Materials Project", "solid Mg₂PN₃ from the Materials Project"]}, "opposite_growth": {"chemical_potentials_from_elements_at_0_K_eV": {"N": -1.03}, "in_equilibrium_with": ["N₂ gas at 1000 K and 1 bar"], "adds_to_formation_energy_eV": 0.22}, "unpaired_electrons": {"+3": 0, "+1": 0, "0": 1, "-1": 0, "-2": 1}, "capture_of_a_carrier": {"charge_before": 1, "captures": "electron", "zero_phonon_line_eV": 3.21, "relaxation_energy_eV": 1.73, "mean_phonon_energy_meV": 61, "huang_rhys_factor": 28.5, "classical_barrier_to_nonradiative_capture_eV": 0.32, "emission_peak_if_radiative_eV": 1.48, "emission_width_at_300_K_eV": 0.84}}, "structure": {"cell": {"a": 8.285}, "sites": [["Mg", "8c", 0.1713, 0.1713, 0.1713], ["P", "12d", 0.25, 0.5, 0], ["N", "24g", 0.1428, 0.1428, 0.4173], ["S", "2a", 0, 0, 0]], "relaxed_in": "r²SCAN", "starting_structure": "a measured one from the Crystallography Open Database"}, "ground_state": {"method": "r²SCAN", "program": "our DFT code", "energy_above_hull_meV_per_atom": 0, "magnetic_order": "none"}, "notes_on_the_results": {"notes": ["Charges from +3 to −3 were calculated, in a supercell of 92 atoms whose images lie 11.7 Å apart. There, at one mean-value k-point, away from Γ, VASP relaxed 19 defect structures with PBEsol, and then, with r²SCAN, the best at each charge that the defect held. A relaxation stops, often at its first step in the second functional, once it is predicted to gain under 4 meV more in the first or 8 meV in the second, and that gain is counted. One that runs out of steps may have up to 50 meV left. The size correction (after Kumagai and Oba) uses a static permittivity of 7.4.", "Aligned by the mean electrostatic potential, HSE06's valence-band top lies 0.66 eV below r²SCAN's, and its conduction-band bottom 0.17 eV above r²SCAN's, whose gap is 5.52 eV with the supercell's settings. Unless it is said below, a deep level stays put while those edges move, so its depth changes by that edge's shift.", "The level (+3/+1) takes more than one electron at once (negative U), and there the charge +2 lies 0.18 eV higher.", "At a charge of +3, its 2 nearest P (at first 1.63 Å away) move about 0.5 Å outwards. At a charge of +1, its 2 nearest P (at first 1.63 Å away) move about 0.1 Å inwards. At a charge of 0, with one unpaired electron and 56% of the atoms' spin on two P, its 2 nearest P (at first 1.63 Å away) move by under 0.05 Å on average. At a charge of −1, its 2 nearest P (at first 1.63 Å away) move about 0.05 Å outwards. At a charge of −2, with one unpaired electron and 57% of the atoms' spin on one Mg, one S, two N and two P, its 2 nearest P (at first 1.63 Å away) move by under 0.05 Å on average.", "At a charge of +1 the defect can capture an electron from the conduction-band bottom, which frees 3.21 eV. The atoms then move, by 5.5 amu^½ Å in mass-weighted distance, and give 1.73 eV to phonons, so the emission peaks at 1.48 eV. Of that relaxation, 0.24 eV is the correction for the cell's size, mostly for the ions' polarisation beyond it. The motion and its forces are only those within the cell. By the forces that set off that motion, the phonons' mean energy is 61 meV, and so the Huang–Rhys factor is 29. That makes the band 0.76 eV wide at half its height in the cold, and 0.84 eV at 300 K. The two states' parabolas cross 0.32 eV up, which is the classical barrier to capture without light. Any error in HSE06's gap passes into these energies. Stiff modes rule the phonons' mean energy, so the Huang–Rhys factor is a lower bound. In our tests in GaN, this method's emission peaks were 0.15 to 0.9 eV too low.", "That near the conduction-band bottom, and at so high a charge, (−1/−2) may not lie in the gap at all, given the error of the correction for the cell's size.", "N₂ is taken as no richer than at 1000 K and 1 bar, and all else is at 0 K. With the Fermi level less than 0.46 eV above the valence-band top, or less than 0.11 eV below the conduction-band bottom, its energy is below zero, so it would form until it had pushed the Fermi level back.", "At a charge of −3, where it isn't stable, the last carriers may be the band's own, which only so small a cell holds near the defect. The size correction reaches 2.3 eV, so the energy at a charge of +3 and −3 is less sure. The level (+3/+1) lies inside r²SCAN's own valence band, and would leave the gap if it moved with that edge to HSE06's. The level (−1/−2) lies inside r²SCAN's own conduction band, and would leave the gap if it moved with that edge to HSE06's. The charge 0 is stable by only 0.10 eV, which is within this method's error, so it may not be stable at all. HSE06 often makes so wide a gap too narrow, by a few tenths of an eV or, in the widest, by over 2 eV, so levels may lie further from one edge or both than is given, and one just inside the true gap may be missed. The edges' error also passes into the formation energies of charged states, and of those with a shallow or localised carrier."]}, "run_times": {"this_property": ["Our DFT code, r²SCAN single point (23 atoms, 32 k-points): 11 s on 4 vCPUs (AMD EPYC).", "Our DFT code, HSE06 single point with band energies (23 atoms, 3×3×3 k-mesh, bands at 2 k-points): 33 s on 16 vCPUs (AMD EPYC).", "Our DFT code, r²SCAN single point with band energies (23 atoms, 4×4×4 k-mesh, bands at 4 k-points): 13 s on 4 vCPUs (AMD EPYC).", "Our DFT code, r²SCAN DFPT Γ-point phonons, permittivity and Born charges with their ground state (23 atoms, 32 k-points, further k-points of its own for the field's response): 92 s on 16 vCPUs (Intel Xeon).", "pydefect, finite-size charge corrections, 23 runs: 2 to 4 s each on 4 vCPUs, summing to 56 s.", "Its runs, timed or not, include those on the perfect crystal, and any on an element, but not those behind its hull of competing phases."]}}